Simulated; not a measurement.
{"material": "amorphous Sr₀.₈Hf₀.₂O₁.₂ on InGaP₂", "family": "amorphous insulators on silicon, germanium and other cubic channels", "design": {"channel": "InGaP2", "host": "Sr", "guest": "Hf", "share": 0.2, "nitrogen": 0}, "what": "one periodic stack of amorphous Sr₀.₈Hf₀.₂O₁.₂ and InGaP₂(001), with two interfaces", "formula": "Ga24Hf12In24Sr48O84P40", "method": "A stack is periodic, with two abrupt interfaces on InGaP₂(001), and has no native oxide, interlayer, hydrogen or fixed charge. Both of the channel's faces end in Ga and In. The insulator has just enough extra anions to take the electrons of the faces' cut bonds. The channel is an unstrained, ordered cell of eight atoms, and not a random alloy. The insulator was melted and quenched between the faces by the learned potential PET-MAD, with every mass set to 25 u, under restraints that keep the channel whole, its back bonds free of anions, the anions apart and the film unpolarised. Then r²SCAN relaxed it for up to about eight steps at one k-point, with the channel's inner planes held, and lined up the two sides by the potentials at their atoms. The insulator's edges are medians over 6 cells of the glass alone, which PET-MAD quenched and r²SCAN relaxed. They are from PBE0 with 1/ε∞ of exact exchange, in one snapshot of PET-MAD's zero-point and 300 K vibrations. The channel's edges are HSE06's at r²SCAN's lattice, with the valence edge raised as spin–orbit coupling raises r²SCAN's. The code is our DFT code, but for the channel's lattice and spin–orbit shift and the glass's ε∞, which are VASP's.", "check_against_measurements": {"summary": "This method failed its check, against internal photoemission from one group on 12 channels and photoemission from seven groups on silicon. Between channels, a change in the insulator's conduction edge over the channel's valence edge was 0.68 eV off (root mean square), where 0.5 was allowed and predicting no change gives 0.70. A change of insulator was 0.69 eV off for electrons, against 0.64, and 0.87 for holes, against 0.92. Without silica, both were about twice as far off as predicting no change. Against internal photoemission, the conduction edges of insulators other than silica lay 0.5 eV too low on silicon, on average, and 0.5 eV too high on germanium. Barriers for holes were 0.7 eV too high on average, and Al₂O₃'s and HfO₂'s on silicon 0.9 to 2.3 eV too high. Nine of the alloy channels weren't compared, SiGe among them. The channel's gap, which the barrier for electrons subtracts, is unchecked, as are the density, the permittivity and the bonds.", "properties": {}}, "caveats": ["The potential feels no long-range field, and it sets where the ions near the interface end up, and so the interface's dipole. Melting eight pairs again in r²SCAN moved their mean barriers by up to 0.7 eV, and the standard errors leave that out.", "A stack has a gap if r²SCAN gives it over 0.3 eV at its one k-point. The others are averaged in, and the mean is unsound if they are the majority.", "By our own rule, a cell is partly crystallised if its cations' strongest Bragg peak is over half a perfect crystal's. Glassy ones have 0.15 to 0.4 of it, and some lie between.", "The hybrid's gaps of these glasses can miss those of real films by about 2 eV either way. Silica's is 9.9 eV against a measured 8.9 (Afanas'ev and Stesmans, 2000)."], "this_stack": {"electron_barrier_ev": 1.198, "hole_barrier_ev": 1.877, "r2scan_gap_at_one_k_point_ev": 1.922}, "mean_of_all_stacks": {"electron_barrier_ev": 1.341, "hole_barrier_ev": 1.735, "percent_with_a_gap": 100.0}, "partly_crystallised": false, "strongest_bragg_peak_of_the_cations": 0.208, "mean_atom_of_the_channel_faces": {"bonds_to_insulator_anions": 2.0, "bonds_to_insulator_cations": 0.062, "bonds_along_the_face": 0.0, "share_with_under_four_bonds": 0.188}, "largest_force_left_ev_angstrom": 0.383, "quench_ps": 13.8, "structure_from_learned_potential": {"lattice_angstrom": [[11.355, 0.0, 0.0], [0.0, 11.355, 0.0], [0.0, 0.0, 38.123]], "sites_fractional": [["Ga", 0.9786, 0.0019, 0.3714], ["In", 0.2622, 0.2648, 0.3766], ["Ga", 0.0393, 0.5371, 0.3731], ["In", 0.2565, 0.7614, 0.3655], ["Ga", 0.4839, 0.9849, 0.367], ["In", 0.6916, 0.2087, 0.3795], ["Ga", 0.4851, 0.487, 0.3734], ["In", 0.7795, 0.7679, 0.3688], ["P", 0.1134, 0.3733, 0.3388], ["P", 0.3793, 0.1302, 0.3351], ["P", 0.1061, 0.8834, 0.3345], ["P", 0.3931, 0.6261, 0.3343], ["P", 0.61, 0.3674, 0.338], ["P", 0.8694, 0.1388, 0.3381], ["P", 0.6165, 0.8678, 0.3342], ["P", 0.8993, 0.6282, 0.3339], ["Ga", 0.9954, 0.2528, 0.2994], ["In", 0.2484, 0.0026, 0.2977], ["Ga", 0.0028, 0.7538, 0.2962], ["In", 0.2501, 0.4983, 0.2991], ["Ga", 0.4983, 0.2502, 0.2976], ["In", 0.75, 0.0024, 0.2983], ["Ga", 0.5023, 0.7491, 0.2967], ["In", 0.7506, 0.4978, 0.3], ["P", 0.1144, 0.125, 0.2606], ["P", 0.3856, 0.375, 0.2606], ["P", 0.1144, 0.625, 0.2606], ["P", 0.3856, 0.875, 0.2606], ["P", 0.6144, 0.125, 0.2606], ["P", 0.8856, 0.375, 0.2606], ["P", 0.6144, 0.625, 0.2606], ["P", 0.8856, 0.875, 0.2606], ["Ga", 0.0, 0.0, 0.2234], ["In", 0.25, 0.25, 0.2234], ["Ga", 0.0, 0.5, 0.2234], ["In", 0.25, 0.75, 0.2234], ["Ga", 0.5, 0.0, 0.2234], ["In", 0.75, 0.25, 0.2234], ["Ga", 0.5, 0.5, 0.2234], ["In", 0.75, 0.75, 0.2234], ["P", 0.1144, 0.375, 0.1862], ["P", 0.3856, 0.125, 0.1862], ["P", 0.1144, 0.875, 0.1862], ["P", 0.3856, 0.625, 0.1862], ["P", 0.6144, 0.375, 0.1862], ["P", 0.8856, 0.125, 0.1862], ["P", 0.6144, 0.875, 0.1862], ["P", 0.8856, 0.625, 0.1862], ["Ga", 0.0, 0.25, 0.1489], ["In", 0.25, 0.0, 0.1489], ["Ga", 0.0, 0.75, 0.1489], ["In", 0.25, 0.5, 0.1489], ["Ga", 0.5, 0.25, 0.1489], ["In", 0.75, 0.0, 0.1489], ["Ga", 0.5, 0.75, 0.1489], ["In", 0.75, 0.5, 0.1489], ["P", 0.1144, 0.125, 0.1117], ["P", 0.3856, 0.375, 0.1117], ["P", 0.1144, 0.625, 0.1117], ["P", 0.3856, 0.875, 0.1117], ["P", 0.6144, 0.125, 0.1117], ["P", 0.8856, 0.375, 0.1117], ["P", 0.6144, 0.625, 0.1117], ["P", 0.8856, 0.875, 0.1117], ["Ga", 0.9961, 0.9997, 0.0743], ["In", 0.2544, 0.2478, 0.0759], ["Ga", 0.0027, 0.5017, 0.075], ["In", 0.2563, 0.7431, 0.071], ["Ga", 0.4997, 0.9969, 0.0744], ["In", 0.7486, 0.2491, 0.0732], ["Ga", 0.4971, 0.5015, 0.0714], ["In", 0.7504, 0.7507, 0.0738], ["P", 0.1195, 0.3732, 0.0395], ["P", 0.385, 0.1241, 0.0372], ["P", 0.1214, 0.8855, 0.0355], ["P", 0.3722, 0.6054, 0.0288], ["P", 0.621, 0.381, 0.0351], ["P", 0.8672, 0.1058, 0.0358], ["P", 0.6107, 0.8719, 0.0358], ["P", 0.8878, 0.6205, 0.0365], ["Ga", 0.9956, 0.2408, 0.01], ["In", 0.2268, 0.044, 0.9973], ["Ga", 0.9846, 0.7693, 0.0062], ["In", 0.2404, 0.4266, 0.9857], ["Ga", 0.4987, 0.2548, 0.0018], ["In", 0.697, 0.0185, 0.9924], ["Ga", 0.5191, 0.7206, 0.0001], ["In", 0.7682, 0.4897, 0.9944], ["O", 0.5936, 0.1594, 0.9749], ["O", 0.9872, 0.991, 0.8841], ["Sr", 0.682, 0.4001, 0.6927], ["O", 0.8823, 0.3505, 0.7002], ["O", 0.8551, 0.5938, 0.486], ["O", 0.9675, 0.5171, 0.776], ["Hf", 0.7896, 0.0977, 0.7916], ["O", 0.3424, 0.4352, 0.4856], ["O", 0.2038, 0.0202, 0.4899], ["Hf", 0.9432, 0.3814, 0.9331], ["O", 0.5947, 0.3618, 0.7505], ["O", 0.5083, 0.0117, 0.5868], ["Sr", 0.4614, 0.3059, 0.4437], ["O", 0.0614, 0.2663, 0.606], ["O", 0.2894, 0.0178, 0.9468], ["O", 0.896, 0.6615, 0.6771], ["O", 0.1129, 0.403, 0.5393], ["Sr", 0.6975, 0.9546, 0.6093], ["O", 0.0805, 0.5316, 0.7107], ["O", 0.0765, 0.7348, 0.539], ["Sr", 0.958, 0.284, 0.418], ["Sr", 0.4601, 0.1533, 0.631], ["O", 0.9362, 0.8063, 0.9641], ["O", 0.5448, 0.3348, 0.6008], ["Sr", 0.9733, 0.4735, 0.6547], ["Hf", 0.176, 0.8477, 0.5089], ["O", 0.271, 0.2132, 0.4285], ["Sr", 0.7242, 0.1866, 0.4919], ["O", 0.7607, 0.1626, 0.6185], ["Sr", 0.6895, 0.9158, 0.4342], ["O", 0.8952, 0.2246, 0.9184], ["O", 0.8114, 0.4996, 0.9398], ["O", 0.5008, 0.0954, 0.6964], ["Sr", 0.1938, 0.5477, 0.7834], ["O", 0.2208, 0.323, 0.7792], ["Sr", 0.4637, 0.3575, 0.5371], ["Sr", 0.9328, 0.5607, 0.8396], ["O", 0.0287, 0.8465, 0.4776], ["Sr", 0.9322, 0.1144, 0.5779], ["Sr", 0.2228, 0.6907, 0.6966], ["O", 0.8933, 0.2333, 0.7862], ["O", 0.8849, 0.9605, 0.7987], ["Sr", 0.2783, 0.0467, 0.71], ["O", 0.774, 0.303, 0.5489], ["O", 0.9086, 0.3511, 0.9857], ["O", 0.0231, 0.0369, 0.6313], ["Sr", 0.3728, 0.8684, 0.6168], ["O", 0.1599, 0.552, 0.8476], ["Hf", 0.4207, 0.9253, 0.9278], ["Sr", 0.0833, 0.8362, 0.5947], ["Sr", 0.5265, 0.3838, 0.8411], ["Sr", 0.7385, 0.7432, 0.9401], ["O", 0.3942, 0.3373, 0.9715], ["O", 0.6317, 0.6206, 0.9803], ["O", 0.603, 0.6694, 0.8902], ["O", 0.0565, 0.0802, 0.4061], ["O", 0.138, 0.0783, 0.8225], ["Sr", 0.9783, 0.0387, 0.4657], ["Sr", 0.0454, 0.3234, 0.741], ["O", 0.3439, 0.4857, 0.8959], ["O", 0.5168, 0.2046, 0.4972], ["O", 0.2562, 0.8925, 0.556], ["Sr", 0.1676, 0.9193, 0.8624], ["O", 0.107, 0.1829, 0.6904], ["Sr", 0.6749, 0.6931, 0.6792], ["Sr", 0.6839, 0.1717, 0.9152], ["Hf", 0.9277, 0.6067, 0.7296], ["O", 0.8691, 0.9098, 0.394], ["O", 0.7829, 0.9878, 0.4828], ["O", 0.7491, 0.9699, 0.9423], ["O", 0.488, 0.5898, 0.817], ["Sr", 0.9612, 0.0199, 0.9442], ["Sr", 0.0901, 0.9054, 0.7769], ["O", 0.8741, 0.9131, 0.5728], ["O", 0.7522, 0.7179, 0.4193], ["O", 0.738, 0.2784, 0.4277], ["Sr", 0.3443, 0.6672, 0.8585], ["O", 0.8057, 0.7277, 0.8349], ["Sr", 0.9768, 0.8626, 0.6851], ["Sr", 0.5179, 0.5608, 0.7479], ["Sr", 0.3332, 0.5809, 0.44], ["Sr", 0.9679, 0.6939, 0.4391], ["O", 0.7479, 0.5848, 0.7351], ["O", 0.3726, 0.8896, 0.39], ["Sr", 0.3959, 0.0458, 0.5348], ["O", 0.3181, 0.4719, 0.5767], ["Sr", 0.2288, 0.5795, 0.53], ["O", 0.3326, 0.6468, 0.7472], ["Sr", 0.3985, 0.8156, 0.7769], ["O", 0.5553, 0.3248, 0.8992], ["O", 0.5711, 0.8767, 0.6559], ["O", 0.5354, 0.5222, 0.4178], ["O", 0.9478, 0.7694, 0.7442], ["O", 0.281, 0.2902, 0.6294], ["Hf", 0.2069, 0.3356, 0.5794], ["O", 0.2142, 0.7365, 0.6348], ["O", 0.5816, 0.0712, 0.3976], ["O", 0.9485, 0.4916, 0.4102], ["O", 0.2927, 0.2248, 0.5503], ["O", 0.2728, 0.733, 0.4836], ["Sr", 0.7386, 0.5179, 0.4358], ["O", 0.3541, 0.4124, 0.3911], ["Sr", 0.4072, 0.4702, 0.6337], ["O", 0.677, 0.0495, 0.7537], ["O", 0.9717, 0.2539, 0.4794], ["O", 0.5072, 0.0495, 0.9035], ["Hf", 0.2649, 0.1889, 0.8088], ["O", 0.7156, 0.0983, 0.8386], ["Sr", 0.8741, 0.7937, 0.5199], ["O", 0.1483, 0.6415, 0.3951], ["Hf", 0.6382, 0.6608, 0.8404], ["O", 0.4907, 0.8064, 0.9595], ["Hf", 0.6167, 0.9618, 0.701], ["O", 0.3212, 0.0669, 0.7717], ["O", 0.0929, 0.1542, 0.9804], ["Sr", 0.9947, 0.1915, 0.858], ["O", 0.7153, 0.4991, 0.8316], ["O", 0.2834, 0.0424, 0.6432], ["Hf", 0.7161, 0.3159, 0.598], ["Sr", 0.8825, 0.156, 0.6728], ["O", 0.5323, 0.5408, 0.6787], ["O", 0.1318, 0.4179, 0.9397], ["Sr", 0.3777, 0.2288, 0.9141], ["O", 0.783, 0.4327, 0.6286], ["Hf", 0.152, 0.1556, 0.6418], ["O", 0.7838, 0.9703, 0.6838], ["Sr", 0.5142, 0.0085, 0.8425], ["O", 0.1618, 0.8839, 0.7169], ["O", 0.3562, 0.8596, 0.8854], ["Sr", 0.1939, 0.2617, 0.4912], ["Sr", 0.7525, 0.8092, 0.7727], ["Hf", 0.1818, 0.431, 0.8838], ["O", 0.2175, 0.2745, 0.8631], ["Sr", 0.8161, 0.9167, 0.8604], ["Sr", 0.2461, 0.0078, 0.4285], ["O", 0.436, 0.1984, 0.8227], ["O", 0.5865, 0.8185, 0.7293], ["Sr", 0.5318, 0.504, 0.9294], ["O", 0.9961, 0.4109, 0.8824], ["Sr", 0.9204, 0.4253, 0.5175], ["Sr", 0.5041, 0.1821, 0.7569], ["O", 0.2252, 0.793, 0.8134], ["O", 0.5832, 0.8217, 0.8174], ["Sr", 0.7757, 0.4128, 0.778]]}, "structure_after_r2scan": {"lattice_angstrom": [[11.355, 0.0, 0.0], [0.0, 11.355, 0.0], [0.0, 0.0, 38.123]], "sites_fractional": [["Ga", 0.9805, 0.0006, 0.3729], ["In", 0.2651, 0.2661, 0.3772], ["Ga", 0.0422, 0.5364, 0.3738], ["In", 0.2586, 0.7612, 0.3666], ["Ga", 0.4865, 0.9842, 0.3684], ["In", 0.6963, 0.2058, 0.3799], ["Ga", 0.4888, 0.4857, 0.3735], ["In", 0.7806, 0.7669, 0.3704], ["P", 0.1147, 0.3726, 0.3391], ["P", 0.3818, 0.1296, 0.3359], ["P", 0.1073, 0.8823, 0.3352], ["P", 0.3949, 0.6263, 0.3348], ["P", 0.6121, 0.3646, 0.3382], ["P", 0.872, 0.1367, 0.3386], ["P", 0.6175, 0.866, 0.335], ["P", 0.9008, 0.6286, 0.3347], ["Ga", 0.996, 0.2524, 0.2995], ["In", 0.2491, 0.0028, 0.2982], ["Ga", 0.0029, 0.7539, 0.2964], ["In", 0.2509, 0.4985, 0.2995], ["Ga", 0.4989, 0.2497, 0.2978], ["In", 0.75, 0.0015, 0.2988], ["Ga", 0.5026, 0.7494, 0.2967], ["In", 0.7515, 0.4978, 0.3005], ["P", 0.1144, 0.125, 0.2606], ["P", 0.3856, 0.375, 0.2606], ["P", 0.1144, 0.625, 0.2606], ["P", 0.3856, 0.875, 0.2606], ["P", 0.6144, 0.125, 0.2606], ["P", 0.8856, 0.375, 0.2606], ["P", 0.6144, 0.625, 0.2606], ["P", 0.8856, 0.875, 0.2606], ["Ga", 0.0, 0.0, 0.2234], ["In", 0.25, 0.25, 0.2234], ["Ga", 0.0, 0.5, 0.2234], ["In", 0.25, 0.75, 0.2234], ["Ga", 0.5, 0.0, 0.2234], ["In", 0.75, 0.25, 0.2234], ["Ga", 0.5, 0.5, 0.2234], ["In", 0.75, 0.75, 0.2234], ["P", 0.1144, 0.375, 0.1862], ["P", 0.3856, 0.125, 0.1862], ["P", 0.1144, 0.875, 0.1862], ["P", 0.3856, 0.625, 0.1862], ["P", 0.6144, 0.375, 0.1862], ["P", 0.8856, 0.125, 0.1862], ["P", 0.6144, 0.875, 0.1862], ["P", 0.8856, 0.625, 0.1862], ["Ga", 0.0, 0.25, 0.1489], ["In", 0.25, 0.0, 0.1489], ["Ga", 0.0, 0.75, 0.1489], ["In", 0.25, 0.5, 0.1489], ["Ga", 0.5, 0.25, 0.1489], ["In", 0.75, 0.0, 0.1489], ["Ga", 0.5, 0.75, 0.1489], ["In", 0.75, 0.5, 0.1489], ["P", 0.1144, 0.125, 0.1117], ["P", 0.3856, 0.375, 0.1117], ["P", 0.1144, 0.625, 0.1117], ["P", 0.3856, 0.875, 0.1117], ["P", 0.6144, 0.125, 0.1117], ["P", 0.8856, 0.375, 0.1117], ["P", 0.6144, 0.625, 0.1117], ["P", 0.8856, 0.875, 0.1117], ["Ga", 0.994, 0.0011, 0.0732], ["In", 0.2549, 0.2474, 0.076], ["Ga", 0.0037, 0.5002, 0.0754], ["In", 0.2561, 0.7435, 0.0705], ["Ga", 0.5005, 0.997, 0.0749], ["In", 0.7491, 0.2471, 0.0722], ["Ga", 0.4969, 0.5009, 0.0704], ["In", 0.7531, 0.7487, 0.0745], ["P", 0.1183, 0.3718, 0.0403], ["P", 0.3862, 0.1228, 0.0381], ["P", 0.1225, 0.887, 0.035], ["P", 0.3751, 0.6093, 0.0275], ["P", 0.6197, 0.3788, 0.034], ["P", 0.8622, 0.1008, 0.0345], ["P", 0.6138, 0.8718, 0.0379], ["P", 0.8896, 0.6198, 0.0374], ["Ga", 0.9916, 0.2403, 0.0111], ["In", 0.2273, 0.0498, 0.9973], ["Ga", 0.983, 0.7699, 0.0067], ["In", 0.2402, 0.429, 0.987], ["Ga", 0.4976, 0.2482, 0.0008], ["In", 0.6774, 0.9968, 0.9864], ["Ga", 0.5272, 0.7295, 0.9996], ["In", 0.767, 0.4956, 0.9952], ["O", 0.5848, 0.1494, 0.9726], ["O", 0.9889, 0.9979, 0.8863], ["Sr", 0.667, 0.4053, 0.6822], ["O", 0.8729, 0.3937, 0.7053], ["O", 0.8654, 0.5883, 0.4867], ["O", 0.9662, 0.5351, 0.7776], ["Hf", 0.7951, 0.1136, 0.7936], ["O", 0.3577, 0.4326, 0.4854], ["O", 0.2106, 0.0148, 0.4918], ["Hf", 0.9413, 0.3827, 0.9353], ["O", 0.5934, 0.3868, 0.7414], ["O", 0.507, 0.0086, 0.5863], ["Sr", 0.4679, 0.3009, 0.4428], ["O", 0.0831, 0.2379, 0.5996], ["O", 0.3044, 0.0389, 0.9483], ["O", 0.9049, 0.6846, 0.6783], ["O", 0.1279, 0.3991, 0.5398], ["Sr", 0.6982, 0.9516, 0.6043], ["O", 0.0873, 0.5517, 0.714], ["O", 0.0903, 0.7154, 0.5394], ["Sr", 0.964, 0.2817, 0.4192], ["Sr", 0.4658, 0.1585, 0.6331], ["O", 0.9294, 0.8052, 0.9652], ["O", 0.5735, 0.3349, 0.6146], ["Sr", 0.9835, 0.4934, 0.6598], ["Hf", 0.1826, 0.8415, 0.511], ["O", 0.2725, 0.2137, 0.4294], ["Sr", 0.7281, 0.1866, 0.4917], ["O", 0.7802, 0.1471, 0.6091], ["Sr", 0.6937, 0.9158, 0.4359], ["O", 0.8918, 0.2253, 0.9219], ["O", 0.8124, 0.5039, 0.9408], ["O", 0.5039, 0.121, 0.6988], ["Sr", 0.1929, 0.5717, 0.7857], ["O", 0.2189, 0.3358, 0.7815], ["Sr", 0.4865, 0.3545, 0.5362], ["Sr", 0.9253, 0.5583, 0.8421], ["O", 0.0351, 0.8409, 0.4804], ["Sr", 0.9609, 0.0759, 0.5803], ["Sr", 0.224, 0.7109, 0.6987], ["O", 0.8946, 0.2492, 0.785], ["O", 0.8856, 0.9715, 0.8003], ["Sr", 0.2822, 0.0671, 0.7134], ["O", 0.7396, 0.3311, 0.5441], ["O", 0.9069, 0.3559, 0.9881], ["O", 0.0262, 0.038, 0.6384], ["Sr", 0.3714, 0.8775, 0.6166], ["O", 0.1574, 0.5558, 0.8507], ["Hf", 0.4213, 0.9325, 0.9278], ["Sr", 0.0918, 0.7925, 0.5963], ["Sr", 0.5229, 0.4101, 0.8459], ["Sr", 0.7531, 0.726, 0.9322], ["O", 0.3918, 0.3356, 0.9725], ["O", 0.6343, 0.6279, 0.9791], ["O", 0.5677, 0.6469, 0.8895], ["O", 0.0569, 0.0767, 0.4084], ["O", 0.141, 0.0864, 0.8244], ["Sr", 0.9834, 0.0342, 0.4683], ["Sr", 0.047, 0.3435, 0.7427], ["O", 0.3412, 0.477, 0.8983], ["O", 0.5196, 0.1948, 0.4959], ["O", 0.2465, 0.8923, 0.5598], ["Sr", 0.1665, 0.9226, 0.8647], ["O", 0.1035, 0.212, 0.6893], ["Sr", 0.6822, 0.7203, 0.6821], ["Sr", 0.6837, 0.1713, 0.9124], ["Hf", 0.9307, 0.6265, 0.7317], ["O", 0.8724, 0.9071, 0.3956], ["O", 0.7883, 0.9842, 0.4858], ["O", 0.746, 0.9656, 0.9374], ["O", 0.4832, 0.6254, 0.816], ["Sr", 0.9555, 0.0218, 0.9459], ["Sr", 0.0976, 0.9214, 0.7791], ["O", 0.8906, 0.8783, 0.5774], ["O", 0.7558, 0.7173, 0.4213], ["O", 0.7441, 0.2737, 0.4284], ["Sr", 0.3437, 0.6669, 0.8642], ["O", 0.8046, 0.7206, 0.8609], ["Sr", 0.9733, 0.8968, 0.6895], ["Sr", 0.5245, 0.582, 0.7446], ["Sr", 0.3439, 0.5805, 0.4399], ["Sr", 0.9725, 0.6936, 0.4394], ["O", 0.751, 0.6267, 0.7391], ["O", 0.3748, 0.8886, 0.3914], ["Sr", 0.4014, 0.0425, 0.5331], ["O", 0.3426, 0.4644, 0.575], ["Sr", 0.2488, 0.5687, 0.5287], ["O", 0.335, 0.6635, 0.7473], ["Sr", 0.4081, 0.8135, 0.7828], ["O", 0.5571, 0.3279, 0.9012], ["O", 0.5999, 0.9122, 0.6589], ["O", 0.5428, 0.52, 0.4176], ["O", 0.9558, 0.7867, 0.7474], ["O", 0.2842, 0.2988, 0.6307], ["Hf", 0.2261, 0.3293, 0.5789], ["O", 0.2562, 0.6979, 0.6338], ["O", 0.5843, 0.0699, 0.3991], ["O", 0.9532, 0.4904, 0.4111], ["O", 0.3152, 0.2234, 0.5498], ["O", 0.2887, 0.7349, 0.486], ["Sr", 0.7454, 0.515, 0.4365], ["O", 0.3581, 0.4125, 0.392], ["Sr", 0.3882, 0.5109, 0.6351], ["O", 0.6559, 0.0735, 0.7639], ["O", 0.9767, 0.2497, 0.4814], ["O", 0.4967, 0.0452, 0.8957], ["Hf", 0.2644, 0.2041, 0.8113], ["O", 0.7332, 0.124, 0.8419], ["Sr", 0.8838, 0.7763, 0.5213], ["O", 0.1519, 0.6404, 0.3963], ["Hf", 0.6377, 0.6723, 0.8434], ["O", 0.5108, 0.8393, 0.9633], ["Hf", 0.6238, 0.9936, 0.7053], ["O", 0.3278, 0.0828, 0.7754], ["O", 0.0912, 0.1567, 0.9815], ["Sr", 0.9932, 0.1938, 0.8601], ["O", 0.7094, 0.519, 0.8262], ["O", 0.2892, 0.0472, 0.6469], ["Hf", 0.7304, 0.3071, 0.596], ["Sr", 0.8858, 0.1923, 0.6698], ["O", 0.5431, 0.5693, 0.676], ["O", 0.1279, 0.4228, 0.9418], ["Sr", 0.3759, 0.2306, 0.9129], ["O", 0.827, 0.3943, 0.6283], ["Hf", 0.158, 0.1604, 0.6428], ["O", 0.7953, 0.0222, 0.6977], ["Sr", 0.5323, 0.042, 0.8339], ["O", 0.1636, 0.9058, 0.7177], ["O", 0.3236, 0.8386, 0.8985], ["Sr", 0.2042, 0.2586, 0.4919], ["Sr", 0.7538, 0.8251, 0.7718], ["Hf", 0.1763, 0.4329, 0.8858], ["O", 0.2135, 0.278, 0.8646], ["Sr", 0.8137, 0.9268, 0.8625], ["Sr", 0.2493, 0.0079, 0.4294], ["O", 0.4371, 0.2308, 0.8238], ["O", 0.5895, 0.8456, 0.7312], ["Sr", 0.5217, 0.497, 0.9345], ["O", 0.9916, 0.4092, 0.8842], ["Sr", 0.9286, 0.4211, 0.5194], ["Sr", 0.4964, 0.2183, 0.7572], ["O", 0.228, 0.7975, 0.8157], ["O", 0.6168, 0.8411, 0.8231], ["Sr", 0.774, 0.4271, 0.7709]]}, "definitions": "The barrier for holes is the channel's valence edge less the insulator's, and that for electrons is the insulator's conduction edge less the channel's. By our own rule, the glass's valence edge passes over one filled level for every 20 anions, which in oxides usually puts it 0.2 to 0.7 eV under the highest, and with nitrogen can put it further. Its conduction edge passes over up to as many empty levels that are spread over fewer than ten atoms.", "run_times": ["r²SCAN and HSE06 on the channel's crystal in our DFT code (8 atoms): 85 s on 16 vCPUs (Intel Xeon).", "melt, quench and vibrations of the glass with PET-MAD, 6 runs (99 atoms): 2,639 to 2,759 s each on 4 vCPUs (AMD EPYC).", "r²SCAN relaxation of the glass in our DFT code, 6 runs (99 atoms): 403 to 711 s each on 16 vCPUs (AMD EPYC).", "levels of the glass in our DFT code, once with HSE06 and twice with dielectric-dependent PBE0, 6 runs (99 atoms): 349 to 619 s each on 16 vCPUs (AMD EPYC).", "melt and quench of the insulator on the channel with PET-MAD, 10 runs (232 atoms): 530 to 2,420 s each on 16 vCPUs (AMD EPYC, Intel Xeon).", "r²SCAN relaxation of the stack in our DFT code, 10 runs (232 atoms): 257 to 887 s each on 16 vCPUs (AMD EPYC, Intel Xeon)."]}